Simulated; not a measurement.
{"formula": "XeF4", "space_group": "P2_1/c", "property": "a calculation that gave no result", "of": {"calculation": "the phonons' Boltzmann equation", "settings": {"functional": "r2SCAN", "temperature": 300, "grain": 100}}, "method": {"name": "the phonons' Boltzmann equation, for the crystal as relaxed in r²SCAN+rVV10", "program": "dft"}, "notes": ["The remaining notes are on the crystal's structure and ground state.", "In a crystal of molecules, the gap in r²SCAN+rVV10 was typically 35 to 45% narrower than by G₀W₀ in our tests.", "With spin–orbit coupling a gap in r²SCAN+rVV10 is usually too narrow, so it needn't be nearer the real one than the gap without."], "structure": {"cell": {"a": 4.736, "b": 5.717, "c": 6.767, "beta": 121.34}, "sites": [["Xe", "2a", 0, 0, 0], ["F", "4e", 0.0575, 0.0217, 0.3087], ["F", "4e", 0.4246, 0.6646, 0.6361]], "relaxed_in": "r²SCAN+rVV10", "starting_structure": "a calculated one from the Materials Project"}, "ground_state": {"method": "r²SCAN+rVV10", "program": "dft", "energy_above_hull_meV_per_atom": 0, "magnetic_order": "none"}, "notes_on_the_results": {"notes": ["The conductivity isn't settled, since the fitted force constants miss the harmonic forces by 5.5%, where the limit is 5%. That is a failure of the fit, which can come of displacing a loosely held atom too far, and isn't a finding about the crystal."]}, "run_times": {"this_calculation": ["Drawing of randomly displaced supercells: 1 s on 4 vCPUs (AMD EPYC).", "r²SCAN+rVV10 single point, 60 runs: from 11 s (30 atoms, 2×2×2 k-mesh) to 19 s (30 atoms, 12 k-points) on 4 vCPUs (Intel Xeon), summing to 15 min.", "r²SCAN+rVV10 single point, 86 runs: from 5 s (40 atoms, 2×2×2 k-mesh) to 42 s (50 atoms, 2×2×2 k-mesh) on 16 vCPUs (Intel Xeon), summing to 15 min.", "r²SCAN DFPT permittivity and Born charges with their ground state (10 atoms, 60 k-points, further k-points of its own for the field's response): 8 s on 16 vCPUs (Intel Xeon).", "phono3py, harmonic phonons, after a fit of force constants to given forces (10 atoms, 891 q-points): 61 s on 16 vCPUs (Intel Xeon).", "Together these used 5.2 vCPU-hours."]}}